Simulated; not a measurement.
{"formula": "ZrS3", "space_group": "P2_1/m", "property": "Bader charges", "method": {"name": "r²SCAN+rVV10, with Bader's analysis of the density", "program": "our DFT code", "known_error": "In our tests on over 100 crystals, our DFT code's and VASP's mean charges of an element differed by 0.01 e in the median, and by about 0.3 e at most, in perchlorates, where our DFT code's match a calculation with all the electrons."}, "notes": ["Sites are numbered by element in the order of the structure's list, and are given only where an element's atoms differ by 0.05 e or more.", "A Bader charge is not an oxidation state: in a salt it's usually smaller, and in an alloy it also counts how the atoms share the space.", "Our own script averages the atoms' charges, and gives any maximum of the density on a bond between two like atoms of a non-metal or metalloid to those atoms.", "The remaining notes are on the crystal's structure and ground state.", "The gap in r²SCAN+rVV10 is typically 20 to 30% too narrow, by our tests."], "structure": {"cell": {"a": 5.147, "b": 3.637, "c": 9.014, "beta": 97.38}, "sites": [["Zr", "2e", 0.2153, 0.25, 0.3453], ["S", "2e", 0.0274, 0.25, 0.8284], ["S", "2e", 0.626, 0.25, 0.8316], ["S", "2e", 0.7375, 0.25, 0.4456]], "relaxed_in": "r²SCAN+rVV10", "starting_structure": "a calculated one from the Materials Project"}, "values": {"mean_charges_e": {"Zr": 2.12, "S": -0.71}, "charges_of_unlike_sites_e": {"S1": -0.5, "S2": -0.49, "S3": -1.13}, "mean_basin_volumes_Å3": {"Zr": 12.1, "S": 23.9}}, "ground_state": {"method": "r²SCAN+rVV10", "program": "our DFT code", "energy_above_hull_meV_per_atom": 0, "magnetic_order": "none"}, "run_times": {"this_property": ["Our DFT code, r²SCAN+rVV10 single point with Bader charges (8 atoms, 210 k-points): 23 s on 4 vCPUs (Intel Xeon)."]}}